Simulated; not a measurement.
{"formula": "NbMn2", "space_group": "P6_3/mmc", "property": "surface energy and work function", "of": {"face": "(1 0 -1 0)", "termination": "Mn, with 2 Nb at 0.13 Å beneath it as cut"}, "method": {"name": "r²SCAN on a slab", "program": "dft", "known_error": "In our r²SCAN tests on four faces of Fe and Ni, work functions were 0.25 to 1.0 eV too low, and Fe's mean surface energy matched measurement; other magnets' are untested."}, "notes": ["The slab was started in the crystal's magnetic order, and no other was tried at the face.", "The surface stress is rough: in our test on one face of a metal, it went from 0.8 to 1.9 N/m with the mesh and the thickness.", "The moments are sizes, for each element's outermost atoms, however deep those lie. Each is within a sphere whose radius is about 0.4 of its atom's shortest bond, so a change in that bond at the face changes the value by that alone.", "The cut breaks 39.1 Nb–Mn (2.91 to 3.00 Å), 9.8 Mn–Mn (2.40 Å) and 9.8 Nb–Nb (3.20 Å) bonds per nm², for the two new faces together.", "The slab is bare and stoichiometric. A learned potential (PET-OMat) chose its cut and starting positions, from which r²SCAN relaxed it. A reconstruction may have been missed, and no other thickness was tried.", "The remaining notes are on the crystal's structure and ground state.", "A non-collinear magnetic order, of which none was calculated, may be lower.", "r²SCAN can give a metal moments that are too large, or that the real one lacks, and can choose the wrong order."], "caution": "The crystal's structure or ground state is in some doubt; see the notes after the results.", "structure": {"cell": {"a": 5.028, "c": 8.046}, "sites": [["Nb", "4f", "1/3", "2/3", 0.069], ["Mn", "2a", 0, 0, 0], ["Mn", "6h", 0.8282, 0.6564, 0.25]], "relaxed_in": "r²SCAN", "starting_structure": "a calculated one from the Materials Project", "slab": {"atoms": 48, "thickness_A": 17.2, "surface_cell": {"a": 5.09, "b": 8.05, "gamma": 90.0}}}, "values": {"surface_energy_J_per_m2": 2.24, "work_function_eV": 4.02, "tensile_surface_stress_averaged_over_directions_N_per_m": -0.1, "outer_atoms_move_out_from_slab_middle_A": {"Mn": 0.12}, "moment_within_spheres_of_topmost_atoms_μB": {"Mn": 3.95}, "their_moment_within_spheres_in_the_crystal_μB": {"Mn": 2.96}}, "ground_state": {"method": "r²SCAN", "program": "dft", "energy_above_hull_meV_per_atom": 0, "magnetic_order": "antiferromagnetic"}, "notes_on_the_results": {"notes": ["The remaining notes are on the crystal's structure and ground state.", "In its magnetic order, a distortion strains the crystal by up to 1.3% and shifts atoms by up to 0.08 Å, which is averaged out in the structure that is given."]}, "run_times": {"this_property": ["The learned potential PET-OMat, first guess at the structure, which DFT may not use (24 atoms): 10 s on 4 vCPUs (AMD EPYC).", "The learned potential PET-OMat, screening and relaxations of candidate slabs, 3 runs (at most 96 atoms): from 83 s (1 face) to 4.7 min (7 faces) on 16 vCPUs (AMD EPYC), summing to 7.9 min.", "r²SCAN relaxation in a fixed cell, 6 runs (spin-polarised, cell with vacuum): from 4.1 min (48 atoms, 40 k-points, 6 steps) to 14 min (72 atoms, 16 k-points, 8 steps) on 16 vCPUs (AMD EPYC), summing to 50 min.", "r²SCAN single point, 9 runs (spin-polarised): from 55 s (24 atoms, 693 k-points) to 11 min (72 atoms, 36 k-points, cell with vacuum) on 16 vCPUs (AMD EPYC), summing to 53 min.", "Together these used 30 vCPU-hours.", "These runs were for 6 cuts of its faces together."]}}